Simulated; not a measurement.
{"kind": "the pinning of a ferroelectric domain wall by a point defect", "material": "GaN", "phase": "wurtzite (P6₃mc), whose non-polar parent has flat hexagonal layers. That phase is assumed, and needn't be the stable one, nor switch in practice", "condition": "on its own relaxed lattice", "wall": "180° wall on (21-30), an IDB* with a kink every 2½ cells, whose step moves those kinks", "defect": "Sc in place of Ga, neutral", "site": "at (0.333, 0.667, 0) of the non-polar parent's cell", "method": "Plane-wave PAW DFT at 0 K, with no applied field and no zero-point energy, in our DFT code, whose builds are named with the runs below. The main method is r²SCAN+rVV10, on whose forces the structures were relaxed. The periodic cell has 216 sites and two walls, and is 28 Å long. Its vectors are held at the clean cell's, midway through a step. The defect repeats every 8.4 Å along the wall, one to 87 Å², and every energy is for that area. One wall was put at 8 places, 1.0 Å apart. At each, the defect began on its own site, wherever the switching had carried that, and its diffusion wasn't searched. Deep in a domain the defect lies 8.7 Å or more from either wall. Each time DFT relaxed it, the learned potential PET-MAD then relaxed 11 shaken copies, and DFT tried the lowest other forms that it found, and those from the wall's other places, if any. A wall's stated distance leaves out any slide or lean of under a fifth of a step. At its lowest place, the host's moves and any empty site count from a clean cell whose wall lies only about there, which can shift them by 0.1 Å or more. A climbing elastic band joins each place to the next. It began on the clean wall's path, and on another too where PET-MAD found a lower one from other orders of the moving rows. The values in r²SCAN, PBEsol, LDA and HSE06 are single points on the main method's structures, stretched to each one's own lattice, which tend to agree better than separate relaxations would. Our DFT code's energies are on a shifted 2×2×1 k-mesh, at a cutoff of 540 eV (510 in HSE06). Its search for lower electronic states was on for each of those points, which were closed shells, without spin.", "numerical_checks": "For 55 cases in AlN, GaN and ZnO, a cell of 1.5 or 2 times the area, with longer columns, changed 54 bindings by 0.012 eV on average (7% of their mean size, and 0.15 eV at most, though some under 0.04 eV rose by half or more), and one by 0.22 eV, or 46% (GaN's N vacancy with a charge of +3, which took another form in the wider cell). But the barrier through the defect, less the clean wall's, fell in 46 of the 47 that have one, on average by about 100% of its mean size, and in nine enough to change its sign. For three defects in PbTiO₃, at 2.25 times the area, those two changes were 27% and 87%. For six at HfO₂'s Pbca wall, at twice the area, they were 7% and 104%, and for a charged vacancy the second changed sign. At another of HfO₂'s (010) walls three bindings fell by 8 to 38%, most for a charged vacancy that had held the wall partway through a step. So barriers, and such bindings, hold only for the cell that is named. Other walls of fluorites, and the niobates, hadn't been compared so. In 16 cases VASP's bindings on the same structures differed by 4% on average. Three times as many shaken copies changed none of 15 defects in AlN, HfO₂ and PbTiO₃ by over 1 meV, but shakes can miss a lower form altogether. Only fluorites can have had such starts, and the method says if they did. ", "series": ["The 180° wall on (21-30), an IDB* with a kink every 2½ cells, whose step moves those kinks, in GaN, on its own relaxed lattice, with a defect at (0.333, 0.667, 0) of the non-polar parent's cell, in a supercell of 216 sites, changing the defect"], "lab_check": "No measured barrier or binding energy was found, nor any directly measured wall energy, so those are unchecked. The main method met five of six marks on walls' structure and gap, which were set beforehand. At GaN's (10-10) wall one domain's Ga layers lie 7.5 pm along c from the other's N layers, against a measured 8 ± 1 (7% less), and the wall expands by 4.7 pm, against 0 ± 4, which is the miss (1.7% of the planes' spacing; Labat et al., doi:10.1021/acsnano.5b03857). That plane is lower than (11-20), as is seen. The gap there is unchanged within 0.4%, where luminescence suggests a fall of 0.55% (arXiv:1607.04036). That met its mark only barely, so small changes of a gap shouldn't be trusted. In GaN with 31% Sc, the steps between facing columns are 2% larger for the metals, and 15% smaller for N, than those imaged in a film that its authors modelled at that share (arXiv:2312.08645).", "frame": "The wall lies in the xy plane, with the domain A above it and B below, and a step moves it upwards, so that B grows. From the non-polar parent, A's cations are shifted against its anions towards +x, and B's towards −x, and at a 90° wall both towards +z as well. A row is a line of atoms along x.", "meanings": "The binding energy is how far the lowest of the wall's places lies below the defect deep in the domain that it prefers. It's about zero or negative for a defect that repels the wall. The highest climb is the largest rise from any place to a later one as the wall passes, where steps beyond those calculated are taken to have the clean barrier.", "binding_energy_eV": {"r²SCAN+rVV10": 0.128, "r²SCAN": 0.118, "PBEsol": 0.129, "LDA": 0.146, "HSE06": 0.113}, "energy_deep_in_B_less_that_deep_in_A_eV": {"r²SCAN+rVV10": 0.0, "r²SCAN": 0.0, "PBEsol": 0.0, "LDA": 0.0, "HSE06": 0.0}, "clean_wall's_barrier_eV": {"r²SCAN+rVV10": 1.138, "r²SCAN": 1.135, "PBEsol": 1.095, "LDA": 1.146, "HSE06": 1.137}, "barrier_of_the_step_through_the_defect_upwards_and_downwards_eV": {"r²SCAN+rVV10": [0.934, 0.939], "r²SCAN": [0.94, 0.946], "PBEsol": [0.902, 0.907], "LDA": [0.936, 0.94], "HSE06": [0.948, 0.953]}, "highest_climb_to_pass_the_defect_upwards_and_downwards_eV": {"r²SCAN+rVV10": [1.298, 1.266], "r²SCAN": [1.284, 1.252], "PBEsol": [1.246, 1.223], "LDA": [1.319, 1.292], "HSE06": [1.281, 1.25]}, "agreement": "The methods agree on the sign of the defect's binding energy to the wall, and span 23% of the largest value. The methods agree on the sign of the barrier of the step through the defect, as the mean of its two directions, less the clean wall's, and span 10% of the largest value. The methods agree on the sign of the highest climb to pass the defect, in the harder direction, less the clean wall's barrier, and span 17% of the largest value.", "as_the_wall_passes": {"states": ["defect deep in A", "wall 3.5 Å below the defect", "top of band 1", "wall 2.4 Å below the defect", "top of band 2", "wall 1.4 Å below the defect", "top of band 3", "wall 0.3 Å below the defect", "top of band 4", "wall 0.7 Å above the defect", "top of band 5", "wall 1.7 Å above the defect", "top of band 6", "wall 2.8 Å above the defect", "top of band 7", "wall 3.8 Å above the defect", "defect deep in B"], "energies_eV": {"r²SCAN+rVV10": [0.0, -0.017, 1.13, 0.007, 1.045, -0.124, 1.008, -0.123, 0.811, -0.128, 1.052, 0.008, 1.169, 0.016, 1.146, -0.009, 0.0], "r²SCAN": [0.0, -0.017, 1.125, 0.007, 1.046, -0.115, 1.014, -0.112, 0.828, -0.118, 1.055, 0.009, 1.166, 0.015, 1.143, -0.009, 0.0], "PBEsol": [0.0, -0.015, 1.087, 0.004, 0.988, -0.122, 0.968, -0.124, 0.778, -0.129, 0.994, 0.003, 1.117, 0.011, 1.1, -0.008, 0.0], "LDA": [0.0, -0.016, 1.14, 0.007, 1.029, -0.14, 1.0, -0.141, 0.794, -0.146, 1.034, 0.006, 1.173, 0.014, 1.153, -0.009, 0.0], "HSE06": [0.0, -0.016, 1.126, 0.006, 1.05, -0.112, 1.021, -0.108, 0.84, -0.114, 1.062, 0.009, 1.168, 0.014, 1.143, -0.009, 0.0]}}, "in_r²SCAN+rVV10": {"clean_wall_energy_mJ_per_m2": 390, "single_domain": {"lattice_Å": {"a": 3.177, "c": 5.174}, "change_of_polarisation_as_the_wall_passes_by_Berry_phases_µC_per_cm2": 268.4}, "deep_in_A": {"Sc in place of Ga": {"distances_to_the_nearest_counter_ions_Å": [2.05, 2.05, 2.05, 2.07, 3.14], "Bader_charge": 1.9}, "furthest_move_of_a_host_atom": "N, by 0.13 Å"}, "deep_in_B": {"Sc in place of Ga": {"distances_to_the_nearest_counter_ions_Å": [2.05, 2.05, 2.05, 2.07, 3.15], "Bader_charge": 1.9}, "furthest_move_of_a_host_atom": "N, by 0.13 Å"}, "at_the_lowest_of_the_wall's_places": {"Sc in place of Ga": {"distances_to_the_nearest_counter_ions_Å": [2.02, 2.05, 2.05, 2.1, 3.03], "Bader_charge": 1.89}, "furthest_move_of_a_host_atom": "N, by 0.15 Å"}}, "from_the_last_filled_level_to_the_first_empty_one_on_the_k-mesh_deep_in_A_deep_in_B_and_at_the_lowest_place_eV": {"r²SCAN+rVV10": [3.42, 3.42, 3.4], "HSE06": [4.25, 4.25, 4.24], "with_the_walls_and_no_defect": {"r²SCAN+rVV10": 3.39, "HSE06": 4.23}}, "structure_in_r²SCAN+rVV10": {"about": "The atoms within 3.9 Å of the defect at the lowest of the wall's places, in Å from it.", "atoms": ["Sc 0.000 0.000 0.000", "N 0.537 1.917 0.367", "N -0.032 -1.305 1.578", "N 0.558 -0.650 -1.866", "N -2.104 -0.014 -0.001", "Ga -1.999 -1.258 1.490", "N 3.034 -0.003 -0.012", "Ga 2.504 1.813 0.342", "Ga 2.482 -0.624 -1.770", "Ga -0.121 3.034 -1.029", "Ga -0.118 0.592 -3.160", "Ga -0.118 -2.422 -2.115", "Ga -2.691 1.767 0.332", "Ga -2.713 -0.618 -1.722", "Ga 0.582 -3.043 1.156", "Ga 0.604 2.415 2.221", "Ga 0.608 -0.633 3.240", "N 0.518 2.390 -2.767", "N 0.507 -3.587 -0.721", "Ga 3.152 -1.256 1.486", "N -0.036 1.171 3.549", "N -2.063 2.986 -1.034", "N -2.070 0.584 -3.118", "N -2.065 -2.411 -2.086"]}, "run_times": ["r²SCAN+rVV10 relaxation of the unit cell in our DFT code, with starts or steps proposed by the learned potential PET-MAD, and its Berry phases (4 atoms): 25 s on 8 vCPUs (AMD EPYC).", "r²SCAN+rVV10 relaxations and elastic bands of a clean wall in our DFT code, with starts or steps proposed by the learned potential PET-MAD (108 atoms): 1,706 s on 8 vCPUs (AMD EPYC).", "r²SCAN+rVV10 single points in our DFT code, with a search for lower electronic states (108 atoms): 219 s on 8 vCPUs (AMD EPYC).", "r²SCAN+rVV10 relaxations and elastic bands of the clean wall in the defect's cell, in our DFT code, with starts or steps proposed by the learned potential PET-MAD (216 atoms): 3,558 s on 32 vCPUs (AMD EPYC).", "r²SCAN+rVV10 relaxations of the defect with the wall at one place, in our DFT code, with starts or steps proposed by the learned potential PET-MAD, 10 runs (216 atoms): 145 to 278 s each on 16 vCPUs (AMD EPYC).", "r²SCAN+rVV10 relaxations in our DFT code, where the defect's forms at the wall's places differed, from each other's: 7 s on 16 vCPUs (AMD EPYC).", "r²SCAN+rVV10 elastic bands of one step of the wall, in our DFT code, with starts or steps proposed by the learned potential PET-MAD, 7 runs (216 atoms): 1,190 to 2,192 s each on 16 vCPUs (AMD EPYC).", "r²SCAN+rVV10 single points in our DFT code, with a search for lower electronic states, 2 runs (216 atoms): 608 to 2,684 s each on 16 vCPUs (AMD EPYC).", "r²SCAN relaxation of the unit cell in our DFT code, with starts or steps proposed by the learned potential PET-MAD, and its Berry phases (4 atoms): 25 s on 8 vCPUs (AMD EPYC).", "r²SCAN single points in our DFT code, with a search for lower electronic states, 2 runs (216 atoms): 405 to 3,819 s each on 16 vCPUs (AMD EPYC, Intel Xeon).", "PBEsol relaxation of the unit cell in our DFT code, with starts or steps proposed by the learned potential PET-MAD, and its Berry phases (4 atoms): 22 s on 8 vCPUs (AMD EPYC).", "PBEsol single points in our DFT code, with a search for lower electronic states, 2 runs (216 atoms): 394 to 930 s each on 16 vCPUs (AMD EPYC, Intel Xeon).", "LDA relaxation of the unit cell in our DFT code, with starts or steps proposed by the learned potential PET-MAD, and its Berry phases (4 atoms): 28 s on 8 vCPUs (AMD EPYC).", "LDA single points in our DFT code, with a search for lower electronic states, 2 runs (216 atoms): 319 to 796 s each on 16 vCPUs (AMD EPYC).", "HSE06 relaxation of the unit cell in our DFT code, with starts or steps proposed by the learned potential PET-MAD (4 atoms): 28 s on 8 vCPUs (AMD EPYC).", "HSE06 single points in our DFT code, with a search for lower electronic states, 2 runs (216 atoms): 190 to 350 s each on one H200."]}